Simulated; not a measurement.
{"formula": "La5Fe2B6", "space_group": "R-3m", "property": "electric field gradients and quadrupole couplings", "method": {"name": "r²SCAN", "program": "dft", "known_error": "In our tests on 74 crystals, none a known magnet or with a U, 83 quadrupole couplings lay typically 10% from the measured ones, but small ones can be far off, and in four salts with nearly degenerate d orbitals Fe's Mössbauer splittings were mostly 1.6 to 3 times too large."}, "notes": ["The gradients are for atoms at rest. Vzz is the tensor's principal value of largest size. A coupling is the size of eQVzz/h, for the isotope's tabulated quadrupole moment Q (Stone, IAEA, INDC(NDS)-0833, 2021). A site's number counts its element's sites in the structure's order.", "At La1, La2, La3 and Fe, a coarser mesh of k-points may change the gradient by up to a quarter, or by 0.04 × 10²¹ V/m² where it is small.", "The gradients are those of the magnetic state, whose order, uneven filling of the orbitals or slight distortion can give a site a gradient or an asymmetry that the structure's symmetry forbids. Where it makes a site's atoms differ, the largest is given. An NQR line leaves out the hyperfine field of that order, which would split it.", "The remaining notes are on the crystal's structure and ground state.", "r²SCAN puts the magnetic metals Cr, Fe and Co too low in energy beside many of their compounds, so one that has been made can seem unstable, most of all where that element is among its competing phases.", "r²SCAN can give a metal moments that are too large, or that the real one lacks, and can choose the wrong order."], "structure": {"cell": {"a": 5.454, "c": 26.395}, "sites": [["La", "3a", 0, 0, 0], ["La", "6c", 0, 0, 0.248], ["La", "6c", 0, 0, 0.4199], ["Fe", "6c", 0, 0, 0.1221], ["B", "18g", 0.3334, 0, 0.5]], "relaxed_in": "r²SCAN", "starting_structure": "a calculated one, made by putting other elements into a structure from the Materials Project or the Crystallography Open Database and relaxing it with the learned potential PET-OMat"}, "values": {"sites": {"La1": {"Vzz_1e21_V_per_m2": -16.6, "asymmetry": 0.0, "isotope": "139La", "quadrupole_coupling_size_MHz": 82.9, "highest_NQR_line_MHz": 17.8}, "La2": {"Vzz_1e21_V_per_m2": -20.0, "asymmetry": 0.0, "isotope": "139La", "quadrupole_coupling_size_MHz": 99.9, "highest_NQR_line_MHz": 21.4}, "La3": {"Vzz_1e21_V_per_m2": -20.6, "asymmetry": 0.0, "isotope": "139La", "quadrupole_coupling_size_MHz": 103, "highest_NQR_line_MHz": 22.0}, "Fe": {"Vzz_1e21_V_per_m2": 5.86, "asymmetry": 0.0}, "B": {"Vzz_1e21_V_per_m2": 0.45, "asymmetry": 0.05, "Vzz_axis": "at 83° to its shortest bond (to B)", "isotope": "11B", "quadrupole_coupling_size_MHz": 0.443, "highest_NQR_line_MHz": 0.222}}}, "ground_state": {"method": "r²SCAN", "program": "dft", "energy_above_hull_meV_per_atom": 21, "magnetic_order": "antiferromagnetic"}, "notes_on_the_results": {"notes": ["Among the atoms of B, Vzz lies along 3 different directions.", "By Löwdin's projections, B's p orbital along the axis of Vzz holds 0.83 electrons, and the two across it 0.85 each on average. These counts move charge from anions to cations, so they compare only between sites with like neighbours, and to about 0.03 electron. In our tests an imbalance of under 0.2 electron followed the gradient poorly."]}, "run_times": {"this_property": ["r²SCAN single point with electric field gradients, 2 runs (26 atoms, spin-polarised): 46 s (128 k-points) and 71 s (256 k-points) on 16 vCPUs (AMD EPYC).", "r²SCAN single point (26 atoms, 256 k-points, spin-polarised): 90 s on 16 vCPUs (AMD EPYC).", "Together these used 55 vCPU-minutes."]}}